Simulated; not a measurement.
{"formula": "Er2CdS4", "space_group": "Fd-3m", "property": "relaxed structure and ground state", "method": {"name": "LDA", "program": "our DFT code", "in_general": "The crystal is relaxed with density functional theory in our DFT code, a plane-wave PAW code, using LDA, the local density approximation, with spin. DFT starts from a learned potential's guess (PET-MAD or PET-OMat) where that lies near the starting structure, and from the starting structure too where the guess goes far. A few collinear magnetic orders are tried wherever a moment survives, and the relaxation keeps the starting symmetry unless such an order lowers it. All this is at 0 K, for perfectly ordered crystals, without zero-point energy, spin–orbit coupling, a Hubbard U or long-range dispersion forces.", "caveats": ["Holding 4f in the core can leave false steps in formation energy against La and Lu, which keep it in the valence. We haven't measured them in LDA. A frozen 4f shell overstates the lanthanides' contraction. In our r²SCAN tests against measured cells, insulators' volumes were typically 2% too large with Pr or Nd and 1 to 2% too small with Dy to Tm, against 0.5% too large with Y, La or Lu.", "Its PAW files were made for PBE, and in tests two programs' LDA formation energies typically differed by 0.01 eV per atom, and by 0.02 in oxides.", "Our PAW files hold the 4f electrons of Er in the core, as those of a trivalent ion, so its 4f moments and levels are left out unless a method treats that shell by name."]}, "notes": ["Er is calculated as trivalent, with its 4f electrons held in the core, so their moment and levels are left out. Its PAW file is pslibrary's, regenerated by Quantum ESPRESSO 7.5's atomic code with an added f projector that was set by agreement with VASP.", "Holding 4f in the core can leave false steps in formation energy against La and Lu, which keep it in the valence. We haven't measured them in LDA. A frozen 4f shell overstates the lanthanides' contraction. In our r²SCAN tests against measured cells, insulators' volumes were typically 2% too large with Pr or Nd and 1 to 2% too small with Dy to Tm, against 0.5% too large with Y, La or Lu."], "structure": {"origin_choice": 2, "cell": {"a": 10.937}, "sites": [["Er", "16c", 0, 0, 0], ["Cd", "8b", 0.375, 0.375, 0.375], ["S", "32e", 0.243, 0.243, 0.243]], "relaxed_in": "LDA", "starting_structure": "a measured one from the Crystallography Open Database", "before_relaxation": {"space_group": "Fd-3m", "origin_choice": 2, "cell": {"a": 11.1}, "sites": [["Er", "16c", 0, 0, 0], ["Cd", "8b", 0.375, 0.375, 0.375], ["S", "32e", 0.2409, 0.2409, 0.2409]]}}, "values": {"volume_Å3_per_atom": 23.36, "density_g_per_cm3": 5.84, "formation_energy_eV_per_atom": -1.72, "band_gap_eV": 0.83, "least_direct_gap_eV": 0.83, "magnetic_order_without_4f_moments": "none"}, "measured": ["Measured at an unlisted temperature: a = 11.100 Å (Tomas et al., Materials Research Bulletin 13, 857, 1978; COD 1525393). The relaxed volume is 4.3% smaller. In the measured cell, the relaxed fractional coordinates put every atom within 0.04 Å of its measured place."], "notes_on_the_results": {"notes": ["Relaxed Er₂CdS₄: space group Fd-3m, 14 atoms in the primitive cell, 23.36 Å³ per atom, 5.84 g/cm³", "Neighbours: Er has 6 S at 2.66 Å [ErS₆ octahedron, angles 87 to 93°]. Cd has 4 S at 2.50 Å [CdS₄ tetrahedron]. S has 1 Cd at 2.50 Å and 3 Er at 2.66 Å. The shortest Er–Er distance is 3.87 Å.", "Formation energy: −1.720 eV per atom, from hcp Er (space group P6_3/mmc), hcp Cd (space group P6_3/mmc) and orthorhombic S₈ (space group Fddd).", "Magnetism: no moments survive from a start with parallel spins. Er's 4f moment is left out, since its 4f electrons are held in the core.", "Band gap (LDA): 0.83 eV, direct, at Γ."]}, "run_times": {"this_calculation": ["Our DFT code, LDA single point, 3 runs (14 atoms): from 11 s (128 k-points) to 25 s (3×3×3 k-mesh, spin-polarised) on 4 vCPUs (Intel Xeon), summing to 51 s.", "Our DFT code, LDA relaxation (14 atoms, 4×4×4 k-mesh, 5 steps): 47 s on 4 vCPUs (Intel Xeon).", "Our DFT code, LDA single point with band energies, 2 runs (14 atoms, 4×4×4 k-mesh): 22 s (bands at 2 k-points) and 32 s (bands at 32 k-points) on 4 vCPUs (Intel Xeon).", "Together these used 10 vCPU-minutes."]}}